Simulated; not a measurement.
{"formula": "Ca2ZrVO6", "space_group": "P2_1/c", "property": "relaxed structure and formation energy", "method": {"name": "r²SCAN+U (U = 1 eV on V)", "program": "dft", "known_error": "On oxides and halides with a U in our tests, it missed measured formation enthalpies by 0.03 eV per atom and volumes by 1% on average. Its competing phases and elements may have used one too. Put on one zero, their energies agreed within 0.13 meV per atom in nine of ten, but about one magnetic run in fifty ended in another state."}, "notes": ["A learned potential took the relaxation's first steps, and DFT finished it. No distortion of lower symmetry was looked for, except any that an order of spins or orbitals brings, so the crystal may be unstable against one.", "The hull is built from a list of measured and predicted phases of these elements, in the same method. Most of those were relaxed by a learned potential and then loosely by DFT, which in a few left the potential's cell as it was.", "The energies of the metals with a U, and of O₂, F₂ and Cl₂, each have a shift that is fitted to measured formation enthalpies.", "A label such as O1 counts that element's sites, in the structure's order.", "Our list of phases has no other structure of this formula, so none was compared.", "In our tests on six oxides and oxyhalides of Ti or V with one d electron, the gap in r²SCAN with a U was 0.1 to 0.7 eV too narrow in three, but about 0.8 too wide in the three whose measured gaps are only 0.1 to 0.2 eV.", "r²SCAN+U can choose the wrong magnetic order, or give one to a crystal that really has none.", "A U can give moments to a compound with one d electron that really has none, as it does the metal SrVO₃, and VO₂, whose ions really pair."], "caution": "Some of these results are doubtful; see the notes after them.", "structure": {"cell": {"a": 5.444, "b": 5.554, "c": 9.528, "beta": 124.72}, "sites": [["Ca", "4e", 0.2596, 0.0469, 0.7493], ["Zr", "2a", 0, 0, 0], ["V", "2d", 0.5, 0, 0.5], ["O", "4e", 0.1685, 0.0284, 0.2569], ["O", "4e", 0.2578, 0.6984, 0.0478], ["O", "4e", 0.3579, 0.2194, 0.0457]], "relaxed_in": "r²SCAN+U (U = 1 eV on V)", "before_relaxation": {"source": "a calculated one from the Alexandria database", "space_group": "P2_1/c", "cell": {"a": 5.507, "b": 5.631, "c": 9.64, "beta": 124.68}, "sites": [["Ca", "4e", 0.2601, 0.0474, 0.7495], ["Zr", "2a", 0, 0, 0], ["V", "2d", 0.5, 0, 0.5], ["O", "4e", 0.1651, 0.0308, 0.2567], ["O", "4e", 0.2586, 0.698, 0.0497], ["O", "4e", 0.3594, 0.2176, 0.047]]}}, "values": {"formation_energy_eV_per_atom": -3.289, "energy_above_hull_meV_per_atom": 26, "band_gap_eV": 0.88, "gap_is_direct": false, "least_direct_gap_eV": 1.02, "density_g_per_cm3": 4.46, "volume_Å3_per_atom": 11.84, "magnetic_order": "ferromagnetic", "kind_of_order_is_decided_in_this_method": true, "net_moment_μB_per_formula_unit": 1.0, "dimensions_of_bonding": 3, "is_polar": false, "nearest_neighbours_Å": {"V–O": 1.9, "Zr–O": 2.06, "Ca–O": 2.34}, "neighbours": {"Ca": "8 O at 2.34 to 2.75 Å [2 more O at 3.18 to 3.24 Å]", "Zr": "6 O (2 at 2.06, 2 at 2.07 and 2 at 2.12 Å) [ZrO₆ octahedron]", "V": "6 O (2 at 1.90, 2 at 1.96 and 2 at 1.97 Å) [VO₆ octahedron]", "O1": "1 V at 1.97 Å, 1 Zr at 2.07 Å (V–O–Zr 151°) and 2 Ca at 2.34 and 2.42 Å", "O2": "1 V at 1.96 Å, 1 Zr at 2.06 Å (V–O–Zr 150°) and 3 Ca (1 at 2.35, 1 at 2.62 and 1 at 2.75 Å)", "O3": "1 V at 1.90 Å, 1 Zr at 2.12 Å (V–O–Zr 151°) and 3 Ca (1 at 2.39, 1 at 2.63 and 1 at 2.73 Å)"}, "shortest_distances_of_other_pairs_Å": {"Ca–Zr": 3.19, "Ca–V": 3.19, "Ca–Ca": 3.81, "Zr–V": 3.89}, "lowest_mixture_of_other_formulas": [{"formula": "CaVO3", "space_group": "P2_1/c", "share_of_atoms": 0.5, "formation_energy_eV_per_atom": -2.946, "structure_is_from": "the Materials Project"}, {"formula": "CaZrO3", "space_group": "Pnma", "share_of_atoms": 0.5, "formation_energy_eV_per_atom": -3.683, "structure_is_from": "the Materials Project"}], "energy_above_that_mixture_meV_per_atom": 26}, "notes_on_the_results": {"notes": ["Through its 8 O, Ca shares faces with 1 Zr and 1 V, edges with 4 Ca, 2 Zr and 2 V, and corners with 6 Ca, 1 Zr and 1 V. Through its 6 O, Zr shares faces with 2 Ca, edges with 4 Ca, and corners with 2 Ca and 6 V. Through its 6 O, V shares faces with 2 Ca, edges with 4 Ca, and corners with 2 Ca and 6 Zr.", "The formation energy is relative to fcc Ca, ω-Zr (not its usual form), V's fitted energy and O₂'s fitted energy.", "Occupations of the d shells' natural orbitals, out of 1 for each spin, with U = 1 eV on V: V, majority 0.97, 0.36, 0.30, 0.23, 0.21 and minority 0.31, 0.29, 0.18, 0.17, 0.12.", "The electrons with a U may settle in several states, and this is the lowest that a search found in this cell.", "The band gap is indirect, from the zone-boundary point k = (0.5, 0, 0) to Γ. Both edges of the gap belong to the majority spin. The least direct gap within one spin lies at a point near k = (0, 0, 0.44). Here k is in the reciprocal axes of the conventional cell."]}, "run_times": {"relaxation_and_ground_state": ["The learned potential PET-OMat, first guess at the structure, which DFT may not use (20 atoms): 9 s on 4 vCPUs (Intel Xeon).", "r²SCAN+U single point, 5 runs (20 atoms): from 13 s (24 k-points, spin-polarised, light settings) to 58 s (36 k-points, spin-polarised) on 4 vCPUs, summing to 2.2 min.", "r²SCAN+U single point, 17 runs (spin-polarised): from 11 s (20 atoms, 96 k-points, light settings) to 87 s (40 atoms, 48 k-points, light settings) on 16 vCPUs (AMD EPYC), summing to 11 min.", "r²SCAN+U search for the lowest filling of the orbitals, 2 runs (20 atoms, 12 k-points, spin-polarised, light settings): 25 to 95 s each on 4 vCPUs.", "r²SCAN+U relaxation (20 atoms, 72 k-points, spin-polarised, 6 steps): 37 s on 16 vCPUs (AMD EPYC).", "r²SCAN+U single point with band energies, 3 runs (20 atoms, 192 k-points, spin-polarised): from 21 s (bands at 10 k-points) to 43 s (bands at 164 k-points) on 16 vCPUs (AMD EPYC), summing to 95 s.", "Together these used 3.7 vCPU-hours."]}}